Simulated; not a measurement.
{"formula": "Hf2Zr2C3", "space_group": "C2/m", "property": "orbital make-up of the electronic states", "method": {"name": "r²SCAN, with Löwdin's projections of the states", "program": "our DFT code", "known_error": "In our tests on 61 crystals, our DFT code and VASP agreed within 0.05 eV on a centre and 1 point on a share nine times in ten, but another choice of orbitals often changes a share by 10 to 60% of itself, and typically moves a centre by 0.1 eV, or by 0.3 for an early metal's d and 0.7 for a metal's p."}, "notes": ["Our DFT code projects the states on free atoms' orbitals, made orthogonal by Löwdin's method, and our own script averages over energy, so counts and shares are approximate.", "A shell's centre is the mean energy of the middle 80% of its filled states, over all its element's atoms, and its marks are the means around their 10% and 90% points. Its count includes its share of the bonds, so a formally empty shell has one too.", "Energies are from the Fermi level, and states are counted down to −17 eV. A shell may have gaps between its marks, so its centre is a mean and needn't be a level. Weight in a distant band can pull a mark far out, and the centre too.", "Densities of states are of both spins, and are converged to about 5%, except beside narrow peaks and in dips. Those at the Fermi level are averaged over about 0.1 eV, so beside a steep edge they take in its tail.", "The rest of the states lies in shells that aren't named, such as most elements' outer s, or in no orbital, as between the atoms. Most metals' empty p shells aren't projected on, so their neighbours' counts and shares take in part of that weight.", "These states are calculated without spin–orbit coupling, which would split Hf 5d."], "values": {"filled_shells": {"Hf 5d": {"electrons_per_atom": 2.8, "centre_eV": null, "lower_mark_eV": null, "upper_mark_eV": -0.7}, "Zr 4d": {"electrons_per_atom": 2.8, "centre_eV": null, "lower_mark_eV": null, "upper_mark_eV": -0.6}, "C 2p": {"electrons_per_atom": 3.3, "centre_eV": -3.11, "lower_mark_eV": -4.8, "upper_mark_eV": -1.9}}, "states_at_the_fermi_level_per_eV_per_atom": 0.32, "mean_states_per_eV_per_atom_in_ranges_from_the_fermi_level": {"−1.5 to 0 eV": 0.38, "−0.3 to 0 eV": 0.29, "0 to 0.3 eV": 0.35, "0 to 1.5 eV": 0.34}, "shares_at_the_fermi_level_percent": {"Zr 4d": 49, "Hf 5d": 34, "C 2p": 13, "the rest": 4}, "states_at_the_fermi_level_per_eV_per_atom_of_its_element": {"Hf 5d": 0.38, "Zr 4d": 0.55, "C 2p": 0.095}}, "structure": {"cell": {"a": 10.911, "b": 3.314, "c": 5.735, "beta": 99.52}, "sites": [["Hf", "4i", 0.3741, 0, 0.1098], ["Zr", "4i", 0.1329, 0, 0.3683], ["C", "2a", 0, 0, 0], ["C", "4i", 0.2508, 0, 0.7507]], "relaxed_in": "r²SCAN", "starting_structure": "a calculated one from the Alexandria database"}, "ground_state": {"method": "r²SCAN", "program": "our DFT code", "energy_above_hull_meV_per_atom": 20, "magnetic_order": "none"}, "notes_on_the_results": {"notes": ["Part of Hf 5d lies far down, among the s bands, which pull its lower mark down to −9.3 eV, and can pull its centre too, which comes out at −3.23 eV, so neither is given as a value.", "Part of Zr 4d lies far down, among the s bands, which pull its lower mark down to −7.9 eV, and can pull its centre too, which comes out at −2.72 eV, so neither is given as a value.", "Within 1.5 eV of the Fermi level the density of states, per eV and atom and averaged over about 0.1 eV, is highest (0.87) at −1.05 eV. It stays above half of that from −1.23 to −0.88 eV. Within 1.5 eV of the Fermi level it is lowest (0.17) at −1.45 eV."]}, "run_times": {"this_property": ["Our DFT code, r²SCAN single point with density of states (7 atoms, 847 k-points, 5,292-point k-mesh for the density of states): 36 s on 16 vCPUs (AMD EPYC)."]}}